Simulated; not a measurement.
{"formula": "CrAu8Al2", "space_group": "C2/m", "property": "magnetic ground state among collinear orders", "method": {"name": "r²SCAN", "program": "dft", "known_error": "On metals of V to Ni other than oxides and halides in our tests, it told rightly whether a magnet has a net moment or is an antiferromagnet in 82 of 96, made strong magnets' net moments 14% too large on average, and gave moments to 13 of 22 that have no magnetic order. Its competing phases and elements may have used any of our builds. Put on one zero, their energies agreed within 0.13 meV per atom in nine of ten, but about one magnetic run in fifty ended in another state."}, "notes": ["The moments are spins alone, and a site's is that within a sphere whose radius is about 0.4 of its atom's shortest bond.", "A label such as Au4 counts that element's sites, in the structure's order.", "The values with spin–orbit coupling rest on a further run, with no atom moved and the spins started along c. All the others leave it out.", "The polarisation is averaged over about 0.1 eV.", "Moments that are too large can reverse the polarisation's sign, as they do in iron.", "r²SCAN puts the magnetic metals Cr, Fe and Co too low in energy beside many of their compounds, so one that has been made can seem unstable, most of all where that element is among its competing phases.", "In our tests r²SCAN made most magnetic metals' net moments too large, a few by over half. A weak moment can be several times too large, and even a large one may not be real."], "caution": "Some of these results are doubtful; see the notes after them.", "values": {"magnetic_order": "ferromagnetic", "kind_of_order_is_decided_in_this_method": true, "net_moment_μB_per_formula_unit": 4.25, "magnetisation_T": 0.27, "site_moments_μB": {"Cr": 3.79, "Au4": 0.03}, "spin_polarisation_at_fermi_level_percent": 23, "with_spin_orbit": {"sizes_of_spin_moments_μB": {"Cr": 3.78}, "net_spin_moment_μB_per_formula_unit": 4.2}, "without_it_on_the_same_k_points": {"sizes_of_spin_moments_μB": {"Cr": 3.79}, "net_spin_moment_μB_per_formula_unit": 4.21}, "list_of_orders": [{"order": "parallel spins", "energy_meV_per_magnetic_atom": 0}, {"order": "spins opposed in all of the Cr–Cr pairs at 4.11 Å, all at 6.60 Å and half at 7.51 Å", "energy_meV_per_magnetic_atom": 9.1}, {"order": "spins opposed in none of the Cr–Cr pairs at 4.11 Å, none at 6.60 Å and all at 7.51 Å", "energy_meV_per_magnetic_atom": 16.7}, {"order": "spins opposed in all of the Cr–Cr pairs at 4.11 Å, none at 6.60 Å and half at 7.51 Å", "energy_meV_per_magnetic_atom": 18.4}]}, "structure": {"cell": {"a": 14.437, "b": 4.099, "c": 6.625, "beta": 109.46}, "sites": [["Cr", "2a", 0, 0, 0], ["Au", "4i", 0.1081, 0, 0.4631], ["Au", "4i", 0.177, 0, 0.923], ["Au", "4i", 0.3502, 0, 0.7864], ["Au", "4i", 0.4594, 0, 0.2692], ["Al", "4i", 0.2815, 0, 0.3394]], "relaxed_in": "r²SCAN", "starting_structure": "a calculated one from the Alexandria database"}, "ground_state": {"method": "r²SCAN", "program": "dft", "energy_above_hull_meV_per_atom": 27}, "notes_on_the_results": {"notes": ["By their coarse meshes of k-points, the list's energies can be several meV off.", "This is the lowest state found from seven collinear starts. The list's distances and energies, per Cr, are from rougher runs with fewer k-points, on the structure relaxed from parallel spins. With the two compared states relaxed and with the full k-points, the best other state lies 22 meV per Cr higher. The list leaves out further states, from +22 up."]}}